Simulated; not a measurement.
{"formula": "TiCoB3", "space_group": "Cmcm", "property": "surface energy and work function", "of": {"face": "(1 1 0)", "termination": "Ti, with Co at 0.39 Å beneath it as cut"}, "method": {"name": "r²SCAN on a slab", "program": "dft", "known_error": "In our r²SCAN tests, work functions were 0.2 eV too low on average and up to 0.7 (37 faces of 16 crystals), and five elements' mean surface energies within 21% of measurement; compounds' are untested."}, "notes": ["The slab has no spin, so any moment that Co would take up at the face is left out.", "The surface stress is rough: in our test on one face of a metal, it went from 0.8 to 1.9 N/m with the mesh and the thickness.", "The cut breaks 45.1 Ti–B (2.34 to 2.40 Å), 22.6 Co–B (2.06 to 2.21 Å), 15.0 Ti–Ti (3.04 to 3.12 Å) and 7.5 Co–Co (2.68 Å) bonds per nm², for the two new faces together.", "The slab is bare and stoichiometric. A learned potential (PET-OMat) chose its cut and starting positions, from which r²SCAN relaxed it. A reconstruction may have been missed, and no other thickness was tried.", "The remaining notes are on the crystal's structure and ground state.", "r²SCAN puts the magnetic metals Cr, Fe and Co too low in energy beside many of their compounds, so one that has been made can seem unstable, most of all where that element is among its competing phases."], "structure": {"cell": {"a": 3.119, "b": 17.424, "c": 3.004}, "sites": [["Ti", "4c", 0, 0.0759, 0.25], ["Co", "4c", 0, 0.7955, 0.25], ["B", "4c", 0, 0.3729, 0.25], ["B", "4c", 0, 0.4747, 0.25], ["B", "4c", 0, 0.6805, 0.25]], "relaxed_in": "r²SCAN", "starting_structure": "a calculated one from the Alexandria database", "slab": {"atoms": 40, "thickness_A": 12.3, "surface_cell": {"a": 3.0, "b": 8.85, "gamma": 90.0}}}, "values": {"surface_energy_J_per_m2": 3.79, "work_function_eV": 3.94, "tensile_surface_stress_averaged_over_directions_N_per_m": 1.6, "outer_atoms_move_out_from_slab_middle_A": {"Ti": -0.1}}, "ground_state": {"method": "r²SCAN", "program": "dft", "energy_above_hull_meV_per_atom": 34, "magnetic_order": "none"}, "run_times": {"this_property": ["The learned potential PET-OMat, first guess at the structure, which DFT may not use (10 atoms): 12 s on 4 vCPUs (AMD EPYC).", "The learned potential PET-OMat, screening and relaxations of candidate slabs, 3 runs (at most 112 atoms): from 55 s (1 face) to 2.9 min (14 faces) on 16 vCPUs (AMD EPYC), summing to 4.8 min.", "r²SCAN relaxation in a fixed cell (20 atoms, 144 k-points, cell with vacuum, 4 steps): 25 s on 4 vCPUs (AMD EPYC 9R45).", "r²SCAN relaxation in a fixed cell, 2 runs (40 atoms, 60 k-points, cell with vacuum): 66 s (5 steps) and 1.7 min (6 steps) on 16 vCPUs (Intel Xeon).", "r²SCAN single point, 6 runs: from 7 s (10 atoms, 2,772 k-points) to 55 s (40 atoms, 126 k-points, cell with vacuum) on 16 vCPUs, summing to 2.5 min.", "Together these used 2.8 vCPU-hours.", "These runs were for 3 cuts of its faces together."]}}